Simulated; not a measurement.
{"formula": "Cs2PdSeS", "space_group": "Imm2", "property": "electric field gradients and quadrupole couplings", "method": {"name": "r²SCAN+rVV10", "program": "dft", "known_error": "In our tests on 74 crystals, 83 quadrupole couplings of various elements lay typically 10% from the measured ones, and within 25% four times in five, though small ones can be far off."}, "notes": ["The gradients are for atoms at rest. Vzz is the tensor's principal value of largest size. A coupling is the size of eQVzz/h, for the isotope's tabulated quadrupole moment Q (Stone, IAEA, INDC(NDS)-0833, 2021).", "The remaining notes are on the crystal's structure and ground state.", "The gap in r²SCAN+rVV10 is typically 20 to 30% too narrow, by our tests."], "values": {"sites": {"Cs": {"Vzz_1e21_V_per_m2": 8.87, "asymmetry": 0.73, "isotope": "133Cs", "quadrupole_coupling_size_MHz": 0.735, "highest_NQR_line_MHz": 0.149}, "Pd": {"Vzz_1e21_V_per_m2": null}, "Se": {"Vzz_1e21_V_per_m2": -22.8, "asymmetry": 0.18}, "S": {"Vzz_1e21_V_per_m2": -9.81, "asymmetry": 0.38, "Vzz_axis": "along b", "isotope": "33S", "quadrupole_coupling_size_MHz": 16.5, "highest_NQR_line_MHz": 8.42}}}, "structure": {"cell": {"a": 3.763, "b": 10.495, "c": 7.627}, "sites": [["Cs", "4d", 0, 0.1915, 0], ["Pd", "2a", 0, 0, 0.4805], ["Se", "2b", 0, 0.5, 0.1949], ["S", "2b", 0, 0.5, 0.7835]], "relaxed_in": "r²SCAN+rVV10", "starting_structure": "a calculated one from the Open Quantum Materials Database"}, "ground_state": {"method": "r²SCAN+rVV10", "program": "dft", "energy_above_hull_meV_per_atom": 5, "magnetic_order": "none"}, "notes_on_the_results": {"notes": ["In 10²¹ V/m², Vzz comes out as −4.3 (asymmetry 0.77) at Pd. That isn't given as a value, since it's what is left of large parts that cancel, on which our codes have disagreed.", "By Löwdin's projections, S's p orbital along the axis of Vzz holds 1.69 electrons, and the two across it 1.46 each on average. These counts move charge from anions to cations, so they compare only between sites with like neighbours, and to about 0.03 electron. In our tests such counts followed large changes of a gradient, but not always those of about 10%."]}, "run_times": {"this_property": ["r²SCAN+rVV10 single point with electric field gradients (5 atoms, 288 k-points): 26 s on 4 vCPUs (Intel Xeon).", "r²SCAN+rVV10 single point (5 atoms, 288 k-points): 26 s on 4 vCPUs (Intel Xeon).", "Together these used 3.5 vCPU-minutes."]}}